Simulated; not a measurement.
{"formula": "K2S3", "space_group": "Cmc2_1", "property": "lattice thermal conductivity", "of": {"temperature_K": 300}, "method": {"name": "the phonons' Boltzmann equation with three-phonon, four-phonon and isotope scattering, and wave-like tunnelling between branches, on forces from r²SCAN+rVV10", "program": "The DFT code, phono3py 4.13 and FourPhonon 1.3, with our own scripts for the force constants", "known_error": "In our test of r²SCAN near 300 K on 44 crystals that are bonded in three dimensions, it lay typically 13% above single crystals' measured values and 50% above polycrystals', and one in ten was off by a factor of 2."}, "notes": ["The conductivity is a mean over directions, for the perfect lattice as it is at 0 K, whether or not that survives to this temperature.", "The force constants were fitted to the forces in 142 randomly displaced supercells, with Born charges found by perturbation theory with r²SCAN.", "The strongest bonds set the cubic forces' share, which says little of a loosely held atom.", "The carriers' medians are weighted by the heat that each mode carries, and that of the free path needn't be the product of the other two. These medians follow whichever modes still carry the heat, so more scattering can raise them.", "Branches are counted from the lowest at each wavevector.", "The phonons' mesh has 810 wavevectors, and a listed mode's share of the heat is that of all its equivalent wavevectors together. The modes nearest Γ also stand for the longer waves that the mesh misses, so their shares, and those of the lowest frequencies, depend on the mesh.", "Tunnelling between branches is in the conductivity, and is left out of the shares of the heat and of the medians.", "An element's sites are numbered in the order in which the structure lists them.", "Wavevectors q are in the reciprocal axes of the conventional cell.", "The remaining notes are on the crystal's structure and ground state.", "The gap in r²SCAN+rVV10 is typically 20 to 30% too narrow, by our tests."], "caution": "The crystal's structure or ground state is in some doubt; see the notes after the results.", "values": {"conductivity_W_per_m_K": 1.2, "conductivity_by_axis_W_per_m_K": {"a": 1.3, "b": 1.2, "c": 1.0}, "isotopically_pure_conductivity_W_per_m_K": 1.2, "conductivity_in_100_nm_grains_W_per_m_K": 1.0, "conductivity_by_axis_within_one_100_nm_grain_W_per_m_K": {"a": 1.1, "b": 1.1, "c": 0.87}, "frequency_below_which_heat_is_carried_in_100_nm_grains_cm-1": {"50%": 52, "90%": 107}, "percent_of_heat_by_the_lowest_three_branches_in_100_nm_grains": 73, "lattice_thermal_diffusivity_mm2_per_s": 0.8, "isochoric_heat_capacity_MJ_per_m3_K": 1.46, "heat_carriers": {"median_free_path_nm": 9.3, "median_speed_km_per_s": 2.2, "median_lifetime_ps": 3.8, "percent_of_heat_capacity_that_carries_half_the_heat": 1.4}, "frequency_below_which_heat_is_carried_cm-1": {"50%": 47, "90%": 100}, "percent_of_heat_by_frequency_cm-1": {"0 to 20": 13, "20 to 40": 28, "40 to 60": 27, "60 to 80": 16, "80 to 100": 7, "100 to 120": 4, "120 to 140": 3, "over 140": 3}, "percent_of_heat_by_branch": {"1": 28, "2": 20, "3": 28, "4": 4, "5": 5, "6": 1, "7 to 30": 14}, "modes_that_carry_the_most_heat": [{"branch": 3, "at": "q = (1/9, 0, 0)", "equivalent_wavevectors": 2, "frequency_cm-1": 22, "speed_km_per_s": 4.3, "lifetime_ps": 25, "percent_of_heat": 3.0}, {"branch": 3, "at": "q = (0, 1/5, 1/9)", "equivalent_wavevectors": 4, "frequency_cm-1": 33, "speed_km_per_s": 3.9, "lifetime_ps": 13, "percent_of_heat": 2.7}, {"branch": 3, "at": "q = (0, 1/5, 0)", "equivalent_wavevectors": 2, "frequency_cm-1": 26, "speed_km_per_s": 3.8, "lifetime_ps": 14, "percent_of_heat": 1.9}, {"branch": 3, "at": "q = (1/9, 1/5, 1/9)", "equivalent_wavevectors": 8, "frequency_cm-1": 41, "speed_km_per_s": 4.1, "lifetime_ps": 4.9, "percent_of_heat": 1.9}, {"branch": 1, "at": "q = (0, 0, 1/9)", "equivalent_wavevectors": 2, "frequency_cm-1": 11, "speed_km_per_s": 2.2, "lifetime_ps": 59, "percent_of_heat": 1.8}, {"branch": 1, "at": "q = (1/9, 1/5, 0)", "equivalent_wavevectors": 4, "frequency_cm-1": 17, "speed_km_per_s": 2.2, "lifetime_ps": 28, "percent_of_heat": 1.8}, {"branch": 3, "at": "q = (0, 0, 1/9)", "equivalent_wavevectors": 2, "frequency_cm-1": 19, "speed_km_per_s": 3.8, "lifetime_ps": 20, "percent_of_heat": 1.7}, {"branch": 3, "at": "q = (1/9, 0, 1/9)", "equivalent_wavevectors": 4, "frequency_cm-1": 31, "speed_km_per_s": 4.2, "lifetime_ps": 7.9, "percent_of_heat": 1.6}], "heat_capacity_weighted_anharmonic_linewidth_percent_of_frequency": 3.7, "cubic_forces_at_classical_thermal_displacements_percent_of_harmonic": 25, "four_phonon_percent_of_heat_carrying_phonons_scattering": 12, "tunnelling_percent_of_conductivity": 15}, "structure": {"cell": {"a": 7.263, "b": 9.904, "c": 7.325}, "sites": [["K", "4a", 0, 0.077, 0], ["K", "4a", 0, 0.395, 0.2266], ["S", "4a", 0, 0.2956, 0.6811], ["S", "8b", 0.2298, 0.341, 0.8424]], "relaxed_in": "r²SCAN+rVV10", "starting_structure": "a measured one from the Crystallography Open Database"}, "ground_state": {"method": "r²SCAN+rVV10", "program": "dft", "energy_above_hull_meV_per_atom": 0, "magnetic_order": "none"}, "notes_on_the_results": {"notes": ["The conductivity would be 15% higher without four-phonon scattering, and 1% lower in the relaxation-time approximation.", "Our own correction for the longest sound waves, which phono3py's mesh samples poorly, gives 9% of the conductivity.", "The grains' walls are taken to scatter every phonon. The conductivity in grains includes 0.18 W/(m K) of tunnelling, which was calculated again with the walls' scattering added to the modes' widths. The values by axis within one grain include tunnelling.", "Tunnelling isn't calculated again for the mean values without four-phonon scattering and with one isotope of each element, but is held at 0.18 W/(m K).", "By the fitted force constants, the lowest optical mode at Γ is 64 cm⁻¹, moving the atoms mostly along b, with 51% of its kinetic energy on S (37% on S2 and 15% on S1) and 49% on K (26% on K1 and 22% on K2); and the lowest mode of the waves that double the cell, at q = (1/2, 1/2, 0), is 47 cm⁻¹, with 53% of its kinetic energy on S (35% on S2 and 18% on S1) and 47% on K (29% on K2 and 19% on K1). A mode can be low because its atoms are heavy, so these shares needn't show which atom is held most loosely.", "A separate calculation of its harmonic spectrum, by frozen waves, found no imaginary mode at its own wavevectors.", "The remaining notes are on the crystal's structure and ground state.", "Learned potentials relaxed some other structures of this formula and put them higher, and DFT didn't calculate them, so one may still be lower."]}, "run_times": {"this_property": ["Drawing of randomly displaced supercells: 1 s on 4 vCPUs (Intel Xeon).", "r²SCAN+rVV10 single point, 146 runs: from 6 s (30 atoms, 2×2×2 k-mesh) to 24 s (50 atoms, 18 k-points) on 16 vCPUs, summing to 25 min.", "r²SCAN DFPT permittivity and Born charges with their ground state (10 atoms, 60 k-points, further k-points of its own for the field's response): 18 s on 16 vCPUs (AMD EPYC).", "phono3py and FourPhonon, phonon Boltzmann transport with three-phonon scattering and randomly sampled four-phonon processes, after a fit of force constants to given forces (10 atoms, 810 three-phonon q-points): 3.9 min on 16 vCPUs (AMD EPYC).", "Together these used 7.9 vCPU-hours."]}}